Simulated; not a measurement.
{"title": "Selective deposition: a molecule's loss from a full layer of BuSH [butanethiol] on hydroxylated monoclinic ZrO₂(-111), with 4.5 bridging OH per nm², by heat", "notation": "A star marks what is bound to the surface. Where an atom or a bond is called the face's, it may be the layer's.", "scope": "Only a few sorts of loss were searched, and “the by-product” is whatever leaves the layer. The molecule's going back as it came isn't among them. A step that takes a proton of the face's was tried only for a molecule with one nearby. No other isomer of what leaves was searched.", "series": [{"series": "Selective deposition: a molecule's loss from a layer of BuSH [butanethiol] on each surface, by heat", "what_changes": "the surface"}, {"series": "Selective deposition: a molecule's loss from a layer of each inhibitor on hydroxylated monoclinic ZrO₂(-111), with 4.5 bridging OH per nm², by heat", "what_changes": "the inhibitor"}], "method": {"slab": "The slab was cut from the bulk crystal, with 3 trilayers, of which the lowest is held. Water was split on it, at places that were sought with the learned potential PET-MAD and ranked in r²SCAN+rVV10. Its back has the same ending, which is held too. It carries a layer of C₄H₉S from BuSH, held by S–Zr bonds, in place of some of the face's OH (BuSH + OH* → C₄H₉S* + H₂O), with 4 in the cell, or 3.0 per nm². Learned potentials proposed that packing, and it's full by our own criterion. For each sort of loss up to three molecules were tried, from the half that the potential finds better held (or the nearest pairs, for a disulfide), and the easiest is given. A weaker one may go sooner, and the last ones later. For this record DFT relaxed all but the 45 held atoms of the slab's 174 (Zr₃₆C₁₆H₄₄S₄O₇₄), in a periodic cell of 11.97 by 12.18 Å at 114° (1.33 nm²) that is 30 Å high.", "dft": "Plane-wave PAW DFT, with a cutoff of 540 eV (around which the plane waves fade out), the Γ point alone, Gaussian smearing of 0.01 eV and a dipole correction. Each gas is one molecule in a box, at the same cutoff. Structures were converged on r²SCAN+rVV10's own forces, to 0.03 eV/Å unless a doubt says otherwise, by our optimiser, in which a learned potential only chooses the next point. Each energy is then a single point with a search for lower electronic states, magnetic ones included. The values in HSE06-D3(BJ), optB88-vdW, rev-vdW-DF2 and ωB97M-V are such single points on r²SCAN+rVV10's structures, and not those methods' own minima or saddles.", "search_for_reactions": "The sorts of reaction were chosen by rule, from the molecule's groups and the face's sites. Each was searched with the potential PET-MAD (PET-MAD-S 1.6, learned from r²SCAN without spin), with D3(BJ) added, from many conformers at a few sites of each kind, by climbing from half-made bonds and by driving them. DFT followed the likeliest paths of the likeliest sorts, going by their tops and by how firmly their products are held. A product is its own path's, and a lower one may lie at another site. A saddle has a negative curvature in DFT, and was followed down on both sides. No barrier was searched for between the layer and a path's own start. A lower path, or another reaction altogether, may exist.", "warnings": "The optimiser's points go through the program's interface for dynamics, which can warn of a trajectory's energy whenever the search jumps to an unrelated structure. A real change of electronic state at a given structure shows against its single point, and is then listed as a doubt.", "states": "All of these are r²SCAN+rVV10's, unless a key names another method. An atom's number is its place in the cell, and a bonded neighbour is any atom within about 1.3 times the sum of the covalent radii, which at a saddle can be a mere contact. Energies count from the surface before the step, with any arriving gas far away. An imaginary wavenumber is from DFT's curvature along a direction that the optimiser's model gave, so its size is a lower limit. A slab's gap and edges are those of the whole thin slab at its k-points, surface states and underside included, so they aren't the material's own. Where a molecule has no bound empty level, its LUMO is a state of its box. The dipole is the whole cell's, and is positive where its positive end is on top. Lists of vibrations hold the other atoms still, and so can give a smaller imaginary one. Positions are those of the molecule and the atoms that hold it, with the vacuum along +z."}, "known_errors": ["This method's transition states missed our check against measurements: r²SCAN+rVV10 put 18 of 19, mostly of small molecules on silicon and metals, lower against the gas than experiments do, and was off by 0.38 eV on average (76% of their mean size, or 3.7 decades in a rate at 250 °C), and rev-vdW-DF2 by 0.30 eV (59%). A second check judged r²SCAN+rVV10's mean errors by pass marks that we fixed beforehand. Its measurements are mostly of small molecules, and its desorptions mostly of weakly bound ones, near 200 K. The 55 free-energy barriers to desorption from metals were 22% off, mostly too high, which passes, but is no better than guessing one value for all (rev-vdW-DF2 was 30% off, mostly too low, and misses). Without Au and Ag r²SCAN+rVV10's error is 32%, which would miss. The 31 on bare oxides and graphite were 18% off, which passes (rev-vdW-DF2 was 29% off, and misses). The 20 prefactors of desorption were 1.5 decades off, mostly too high, which only just passes, but is no better than guessing one value for all. The 16 free-energy barriers to a first reaction on metals were 26% off, mostly too low, which misses (rev-vdW-DF2 was 26% off, mostly too low, and misses). The 14 free-energy barriers to a layer's decomposition on metals were 51% off, mostly too high, which misses, and is no better than guessing one value for all (rev-vdW-DF2 was 50% off, and misses). The worst was four times too high, in a perfect layer that left its fragments no free site, and 3 more layers gave no value. The 10 chances that a precursor reacts at a collision were 4.2 decades off, too high in 8, which misses, and is no better than guessing one value for all (rev-vdW-DF2 was 4.0 decades off, too high in 8, and misses). About half of those references are our estimates from the dose that saturates a face, whereas the calculation is for its best site. The 12 chances that H₂ or CH₄ reacts at a collision with a metal were 1.6 decades off, too high in 12, which passes (rev-vdW-DF2 was 1.0 decades off, too high in 10, and passes). The 43 full layers' densities were 27% off, which misses. On metals the outcome was right for 42 of 43 molecules that react on heating, and 18 of 27 that leave whole, which misses. Another 5 of its slowest cases hadn't ended. No rate was checked for a precursor of Mo, Ru or Hf, on a native oxide, or for any precursor on a layer.", "Outside the rates, energies are electronic ones, extrapolated to no smearing, with no zero-point, thermal or entropy terms and no spin–orbit coupling. They hold for this slab and coverage, and the slab's size wasn't varied for this case.", "The layer is one small, perfect patch, and its neighbours' rearranging adds noise to every energy. A molecule beside a gap, a step or an earlier loss may go much sooner. One that has made further bonds to the face or to its neighbours, which this layer leaves out, may go much later.", "These are calculated steps on ideal slabs, and no forecast of whether or where a film grows, even where the methods agree. A rule that we built on such steps called 22 of 50 published cases of selective deposition rightly (44%), where always saying “no selectivity” gets 25."], "doubts": ["Some of these results are doubtful; see the notes after them."], "reactions": [{"sort": "leaving with a proton of the face's", "equation": "C₄H₉S* + H* → BuSH", "reacting_bonds": {"where_the_path's_search_began": "with the proton of an OH bonded to two Zr, for the first molecule that was tried", "bonds_to_form": ["H117–S137"], "bonds_to_break": ["O115–H117"], "bonds_free_to_break_or_stay": ["S137–Zr97", "S137–Zr103"]}, "outcome": "One saddle was found on the path.", "values": [{"quantity": "energy of the highest saddle, from the surface before it", "eV": {"r²SCAN+rVV10": 0.94, "HSE06-D3(BJ)": 1.08, "optB88-vdW": 0.86, "rev-vdW-DF2": 0.87, "ωB97M-V": 1.1}, "agreement": "The slab's 5 methods with dispersion agree on the sign, and span 0.24 eV, or 26% of r²SCAN+rVV10's value."}, {"quantity": "reaction energy with all the products on the surface, from the surface before it", "eV": {"r²SCAN+rVV10": 0.92, "HSE06-D3(BJ)": 1.05, "optB88-vdW": 0.81, "rev-vdW-DF2": 0.84, "ωB97M-V": 1.01}, "agreement": "The slab's 5 methods with dispersion agree on the sign, and span 0.24 eV, or 26% of r²SCAN+rVV10's value."}, {"quantity": "reaction energy with the by-product in the gas, from the surface before it", "eV": {"r²SCAN+rVV10": 2.0, "HSE06-D3(BJ)": 2.24, "optB88-vdW": 1.96, "rev-vdW-DF2": 1.76, "ωB97M-V": 2.14}, "agreement": "The slab's 5 methods with dispersion agree on the sign, and span 0.48 eV, or 24% of r²SCAN+rVV10's value."}, {"quantity": "desorption energy of the by-product, which includes the surface's relaxation afterwards, with no barrier searched for", "eV": {"r²SCAN+rVV10": 1.08, "HSE06-D3(BJ)": 1.18, "optB88-vdW": 1.15, "rev-vdW-DF2": 0.93, "ωB97M-V": 1.13}, "agreement": "The slab's 5 methods with dispersion agree on the sign, and span 0.25 eV, or 23% of r²SCAN+rVV10's value."}], "states": [{"state": "the path's start", "is": "a minimum", "energy_eV": 0.26, "lengths_Å": {"H117–S137": 2.3, "O115–H117": 0.97, "S137–Zr97": 2.65, "S137–Zr103": 3.66}, "other_bonds_since_the_reactants": "Zr93–S137 formed"}, {"state": "the saddle", "is": "a saddle", "energy_eV": 0.94, "lengths_Å": {"H117–S137": 1.46, "O115–H117": 1.5, "S137–Zr97": 2.95, "S137–Zr103": 3.91}, "angles_deg": {"O115–H117–S137": 165, "Zr97–S137–H117": 106, "Zr103–S137–H117": 98}, "imaginary_wavenumber_per_cm": 196, "bonded_neighbours_Å": {"Zr97": "O110 2.06, O89 2.13, O107 2.16, O86 2.16, O95 2.17, O77 2.18, S137 2.95", "Zr103": "O82 2.00, O111 2.08, O86 2.13, O114 2.18, O116 2.19, O107 2.24", "O115": "Zr104 2.04, Zr93 2.05", "H117": "S137 1.46", "S137": "H117 1.46, C136 1.82, Zr97 2.95"}, "bader_charges_e": {"Zr97": 2.63, "Zr103": 2.67, "O115": -1.24, "H117": 0.31, "S137": -0.4}, "gap_eV": {"r²SCAN+rVV10": 3.16, "HSE06-D3(BJ)": 3.97}, "dipole_e_Å": -0.14}, {"state": "the path's end", "is": "a minimum", "energy_eV": 0.92, "lengths_Å": {"H117–S137": 1.38, "O115–H117": 1.77, "S137–Zr97": 3.01, "S137–Zr103": 3.94}, "bonded_neighbours_Å": {"Zr97": "O110 2.06, O89 2.13, O95 2.16, O107 2.16, O86 2.16, O77 2.17, S137 3.01", "Zr103": "O82 2.00, O111 2.08, O86 2.13, O114 2.18, O116 2.19, O107 2.24", "O115": "Zr104 2.01, Zr93 2.01", "H117": "S137 1.38", "S137": "H117 1.38, C136 1.83, Zr97 3.01"}, "bader_charges_e": {"Zr97": 2.63, "Zr103": 2.67, "O115": -1.24, "H117": 0.18, "S137": -0.26}, "gap_eV": {"r²SCAN+rVV10": 3.18, "HSE06-D3(BJ)": 3.98}, "dipole_e_Å": -0.11}, {"state": "the surface after the step", "is": "a minimum", "bonded_neighbours_Å": {"Zr97": "O110 2.07, O77 2.12, O89 2.12, O95 2.12, O107 2.12, O86 2.15", "Zr103": "O82 2.00, O111 2.07, O86 2.14, O114 2.16, O116 2.18, O107 2.24", "O115": "Zr93 1.97, Zr104 1.98"}, "bader_charges_e": {"Zr97": 2.64, "Zr103": 2.67, "O115": -1.21}, "gap_eV": {"r²SCAN+rVV10": 3.13, "HSE06-D3(BJ)": 3.93}, "band_edges_from_the_vacuum_eV": {"r²SCAN+rVV10": {"highest_filled": -5.66, "lowest_empty": -2.53}, "HSE06-D3(BJ)": {"highest_filled": -6.12, "lowest_empty": -2.18}}, "dipole_e_Å": -0.33}, {"state": "the leaving gas", "is": "a molecule of C₄H₁₀S", "lengths_Å": {"H117–S137": 1.34}, "bonded_neighbours_Å": {"H117": "S137 1.34", "S137": "H117 1.34, C136 1.82"}, "bader_charges_e": {"H117": -0.06, "S137": 0.0}, "homo_lumo_gap_eV": {"r²SCAN+rVV10": 5.38, "HSE06-D3(BJ)": 5.78}}], "vibrations_at_its_top": {"method": "r²SCAN+rVV10, harmonic, with imaginary wavenumbers written as negative", "moving_atoms": "C4H10OS", "zero_point_energy_less_the_reactants_eV": -0.13, "wavenumbers_per_cm": [3099, 3089, 3086, 3053, 3030, 3023, 3017, 3008, 2961, 1495, 1488, 1480, 1460, 1444, 1400, 1375, 1331, 1323, 1301, 1287, 1243, 1226, 1145, 1099, 1068, 1065, 1027, 920, 917, 888, 776, 743, 711, 482, 439, 395, 333, 265, 259, 194, 146, 127, 119, 93, 75, 66, 42, -114]}, "positions_Å": {"the saddle": "O77 7.30 1.98 12.11; O82 11.73 2.77 13.16; O86 8.97 3.65 13.46; O89 8.12 0.07 13.71; Zr93 7.83 5.52 14.09; O95 6.52 3.89 14.05; Zr97 7.70 2.09 14.25; Zr103 10.72 3.61 14.67; Zr104 5.18 7.26 14.72; O107 9.67 1.67 15.03; O110 5.80 1.52 14.77; O111 12.07 5.18 14.53; O114 9.67 5.45 15.14; O115 6.71 6.28 15.63; O116 12.43 2.74 15.72; H117 6.94 4.97 16.34; C133 11.91 2.96 19.55; C134 10.55 3.65 19.47; C135 9.77 3.28 18.21; C136 8.55 4.17 18.06; S137 7.41 3.65 16.74; H138 11.80 1.87 19.57; H139 12.53 3.21 18.70; H140 12.44 3.25 20.46; H141 10.69 4.73 19.49; H142 9.95 3.40 20.34; H143 10.43 3.38 17.34; H144 9.48 2.22 18.23; H145 8.85 5.19 17.82; H146 7.98 4.19 18.99", "the surface after the step": "O77 7.29 1.98 12.10; O82 11.71 2.73 13.16; O86 8.93 3.63 13.43; O89 8.13 0.03 13.68; Zr93 7.77 5.55 14.19; O95 6.60 3.83 14.49; Zr97 7.69 2.04 14.18; Zr103 10.69 3.59 14.64; Zr104 5.16 7.24 14.75; O107 9.58 1.70 15.08; O110 5.78 1.45 14.71; O111 12.04 5.16 14.49; O114 9.63 5.40 15.17; O115 6.71 6.38 15.63; O116 12.38 2.74 15.72"}}, {"sort": "loss of an alkene", "equation": "C₄H₉S* → C₄H₈ + S* + H*", "reacting_bonds": {"where_the_path's_search_began": "with a hydrogen going to an O atom bonded to three Zr, for the second molecule that was tried", "bonds_to_form": ["H129–O109"], "bonds_to_break": ["S123–C122", "C121–H129"]}, "outcome": "One saddle was found on the path.", "values": [{"quantity": "energy of the highest saddle, from the surface before it", "eV": {"r²SCAN+rVV10": 2.29, "HSE06-D3(BJ)": 2.4, "optB88-vdW": 2.31, "rev-vdW-DF2": 2.26, "ωB97M-V": 2.53}, "agreement": "The slab's 5 methods with dispersion agree on the sign, and span 0.27 eV, or 12% of r²SCAN+rVV10's value."}, {"quantity": "reaction energy with all the products on the surface, from the surface before it", "eV": {"r²SCAN+rVV10": 1.72, "HSE06-D3(BJ)": 1.71, "optB88-vdW": 1.78, "rev-vdW-DF2": 1.78, "ωB97M-V": 1.65}, "agreement": "The slab's 5 methods with dispersion agree on the sign, and span 0.13 eV, or 8% of r²SCAN+rVV10's value."}, {"quantity": "reaction energy with the by-product in the gas, from the surface before it", "eV": {"r²SCAN+rVV10": 2.32, "HSE06-D3(BJ)": 2.41, "optB88-vdW": 2.47, "rev-vdW-DF2": 2.26, "ωB97M-V": 2.36}, "agreement": "The slab's 5 methods with dispersion agree on the sign, and span 0.21 eV, or 9% of r²SCAN+rVV10's value."}, {"quantity": "desorption energy of the by-product, which includes the surface's relaxation afterwards, with no barrier searched for", "eV": {"r²SCAN+rVV10": 0.6, "HSE06-D3(BJ)": 0.7, "optB88-vdW": 0.69, "rev-vdW-DF2": 0.48, "ωB97M-V": 0.71}, "agreement": "The slab's 5 methods with dispersion agree on the sign, and span 0.23 eV, or 38% of r²SCAN+rVV10's value."}], "states": [{"state": "the saddle", "is": "a saddle", "energy_eV": 2.29, "lengths_Å": {"H129–O109": 1.01, "S123–C122": 2.36, "C121–H129": 1.87}, "angles_deg": {"C121–H129–O109": 160}, "imaginary_wavenumber_per_cm": 292, "bonded_neighbours_Å": {"O109": "H129 1.01, Zr98 2.18, Zr104 2.29, Zr100 2.41", "C121": "H130 1.10, C122 1.40, C120 1.52, Zr100 2.73", "C122": "H132 1.08, H131 1.08, C121 1.40", "S123": "Zr98 2.48, Zr105 2.95", "H129": "O109 1.01, Zr100 2.36"}, "bader_charges_e": {"O109": -1.33, "C121": -0.27, "C122": -0.01, "S123": -0.95, "H129": 0.56}, "gap_eV": {"r²SCAN+rVV10": 2.38, "HSE06-D3(BJ)": 3.1}, "dipole_e_Å": -0.29, "other_bonds_since_the_reactants": "Zr100–C121 formed"}, {"state": "the path's end", "is": "a minimum", "energy_eV": 1.72, "lengths_Å": {"H129–O109": 0.97, "S123–C122": 3.22, "C121–H129": 2.5}, "bonded_neighbours_Å": {"O109": "H129 0.97, Zr98 2.22, Zr100 2.38, Zr104 2.38", "C121": "H130 1.09, C122 1.33, C120 1.50", "C122": "H132 1.08, H131 1.08, C121 1.33", "S123": "Zr98 2.48, Zr105 2.72, Zr91 3.07", "H129": "O109 0.97"}, "bader_charges_e": {"O109": -1.32, "C121": -0.11, "C122": -0.08, "S123": -1.12, "H129": 0.58}, "gap_eV": {"r²SCAN+rVV10": 2.7, "HSE06-D3(BJ)": 3.52}, "dipole_e_Å": -0.16, "other_bonds_since_the_reactants": "Zr91–S123 formed"}, {"state": "the surface after the step", "is": "a minimum", "lengths_Å": {"H129–O109": 0.97}, "bonded_neighbours_Å": {"O109": "H129 0.97, Zr98 2.23, Zr100 2.34, Zr104 2.42", "S123": "Zr98 2.50, Zr105 2.86, Zr91 2.94", "H129": "O109 0.97"}, "bader_charges_e": {"O109": -1.32, "S123": -1.16, "H129": 0.58}, "gap_eV": {"r²SCAN+rVV10": 2.95, "HSE06-D3(BJ)": 3.78}, "band_edges_from_the_vacuum_eV": {"r²SCAN+rVV10": {"highest_filled": -5.42, "lowest_empty": -2.47}, "HSE06-D3(BJ)": {"highest_filled": -5.88, "lowest_empty": -2.11}}, "dipole_e_Å": -0.25, "other_bonds_since_the_reactants": "Zr91–S123 formed"}]}], "rates": {"about": "Rates are by transition-state theory, from each named method's energies on r²SCAN+rVV10's structures, with a value for each temperature. The spread is the range of the methods' logarithms. rev-vdW-DF2 and optB88-vdW are close kin, so their agreement shows little. Gases are ideal, with their translation, rigid rotation, symmetry number and spin. Calculated vibrations are r²SCAN+rVV10's harmonic ones, of the whole molecule and of the surface's light atoms that it engages. A small imaginary one counts as real, and any under 50 cm⁻¹ is raised to that. Estimated vibrations come from a rule of ours, which turns a gas's rigid motions into soft vibrations and is fitted to calculated ones, so their prefactors are only typical ones. On 919 calculated states, most of them outside that fit, it misses the free energy's thermal part by 12% on average (about 13-fold in a rate at 280 °C), and by far more with bulky ligands, so it's shifted to match a like calculated state where there is one. Every site is taken to cover 0.2 nm², to match the calculated one, to ignore its neighbours and to trap each molecule that strikes it while it's empty. Desorption follows from that by detailed balance. “At once” marks a constant over kT/h, about 10¹³ s⁻¹, where this theory fails and no spread is given. A reaction's rate is how fast an unreacted site is converted for good, if that were its only reaction. A layer's group that leaves as a molecule counts as lost only once it's in the gas. Tunnelling, other conformers and a weakly bound molecule's free gliding are left out, so the spread isn't the whole error. These are single steps on an ideal face, and not rates of growth.", "celsius": [150, 250, 350, 450], "reactions": [{"equation": "C₄H₉S* + H* → BuSH", "vibrations": "calculated", "over_its_transition_state": {"log10_prefactor_per_second_at_250_C": 13.2, "arrhenius_activation_energy_eV_at_250_C": {"r²SCAN+rVV10": 0.82, "rev-vdW-DF2": 0.74, "optB88-vdW": 0.74, "HSE06-D3(BJ)": 0.96, "ωB97M-V": 0.98}, "log10_rate_constant_per_second": {"r²SCAN+rVV10": [3.4, 5.3, 6.5, 7.5], "rev-vdW-DF2": [4.3, 6.0, 7.2, 8.0], "optB88-vdW": [4.4, 6.1, 7.2, 8.1], "HSE06-D3(BJ)": [1.7, 3.9, 5.4, 6.5], "ωB97M-V": [1.5, 3.7, 5.2, 6.3], "spread": [2.9, 2.4, 2.0, 1.8]}}, "log10_reverse_rate_constant_per_second": {"r²SCAN+rVV10": [12.8, 12.7, 12.7, 12.7], "rev-vdW-DF2": [12.7, 12.6, 12.6, 12.6], "optB88-vdW": [12.4, 12.4, 12.5, 12.5], "HSE06-D3(BJ)": [12.7, 12.7, 12.6, 12.6], "ωB97M-V": [11.9, 12.0, 12.1, 12.2], "spread": [0.9, 0.7, 0.6, 0.5]}, "desorption_of_its_by_product": {"log10_prefactor_per_second_at_250_C": 17.8, "arrhenius_activation_energy_eV_at_250_C": {"r²SCAN+rVV10": 0.99, "rev-vdW-DF2": 0.84, "optB88-vdW": 1.06, "HSE06-D3(BJ)": 1.09, "ωB97M-V": 1.04}, "log10_rate_constant_per_second": {"r²SCAN+rVV10": [6.0, 8.3, 9.8, 10.9], "rev-vdW-DF2": [7.8, 9.7, 11.0, 11.9], "optB88-vdW": [5.1, 7.6, 9.2, 10.4], "HSE06-D3(BJ)": [4.8, 7.3, 9.0, 10.2], "ωB97M-V": [5.4, 7.8, 9.4, 10.5], "spread": [3.0, 2.4, 2.0, 1.7]}}, "log10_rate_per_site_per_second_if_it_were_the_only_reaction": {"r²SCAN+rVV10": [-3.4, 0.8, 3.7, 5.7], "rev-vdW-DF2": [-0.5, 3.1, 5.6, 7.2], "optB88-vdW": [-2.9, 1.2, 4.0, 5.9], "HSE06-D3(BJ)": [-6.2, -1.4, 1.8, 4.0], "ωB97M-V": [-5.0, -0.5, 2.5, 4.7], "spread": [5.7, 4.5, 3.8, 3.2]}}, {"equation": "C₄H₉S* → C₄H₈ + S* + H*", "vibrations": "estimated", "over_its_transition_state": {"log10_prefactor_per_second_at_250_C": 13.2, "log10_rate_constant_per_second": {"r²SCAN+rVV10": [-12.6, -7.7, -4.3, -1.9], "rev-vdW-DF2": [-12.3, -7.5, -4.1, -1.7], "optB88-vdW": [-12.9, -7.9, -4.5, -2.1], "HSE06-D3(BJ)": [-13.9, -8.7, -5.2, -2.7], "ωB97M-V": [-15.5, -10.0, -6.3, -3.6], "spread": [3.2, 2.5, 2.2, 1.9]}}, "log10_rate_per_site_per_second_if_it_were_the_only_reaction": {"r²SCAN+rVV10": [-12.6, -7.7, -4.3, -1.9], "rev-vdW-DF2": [-12.3, -7.5, -4.1, -1.7], "optB88-vdW": [-12.9, -7.9, -4.5, -2.1], "HSE06-D3(BJ)": [-13.9, -8.7, -5.2, -2.7], "ωB97M-V": [-15.5, -10.0, -6.3, -3.6], "spread": [3.2, 2.5, 2.2, 1.9]}}]}, "notes_on_the_results": {"doubts": ["Every OH bridges two Zr, whereas half of those on the like face of HfO₂ are terminal, so the two differ in their sites as well as their cation.", "The step C₄H₉S* + H* → BuSH uses up a cell's 2 remaining acidic H, so by itself it can take at most 2 of its 4 molecules, and only thins the layer.", "The layer is crowded, in that its weakest molecule gains 0.4 eV less than a lone one in r²SCAN+rVV10. Any one molecule's loss can relieve that, so a fast loss may only thin the layer."]}, "run_times": ["r²SCAN+rVV10 relaxation, with the learned potential PET-MAD choosing the steps, 3 runs (159 to 174 atoms): 67 to 185 s each on 16 vCPUs (AMD EPYC).", "r²SCAN+rVV10 single point, with a search for lower electronic states, 10 runs (159 to 174 atoms): 145 to 341 s each on 16 vCPUs (AMD EPYC).", "search for the step's paths with the learned potential PET-MAD and D3(BJ), 2 runs (174 atoms): 4,763 to 6,677 s each on 32 vCPUs (AMD EPYC).", "r²SCAN+rVV10 search for saddles and their ends in the DFT code, with the learned potential PET-MAD choosing the steps, 2 runs (174 atoms): 1,558 to 2,495 s each on 16 vCPUs (AMD EPYC).", "r²SCAN+rVV10 relaxation of a molecule in the DFT code, with the learned potential PET-MAD choosing the steps, 2 runs (12 to 15 atoms): 37 to 58 s each on 8 vCPUs (AMD EPYC).", "r²SCAN+rVV10 single point of a molecule in the DFT code, with a search for lower electronic states, 2 runs (12 to 15 atoms): 35 to 59 s each on 8 vCPUs (AMD EPYC).", "rev-vdW-DF2 single point of a molecule in the DFT code, with a search for lower electronic states, 2 runs (12 to 15 atoms): 34 to 36 s each on 8 vCPUs (AMD EPYC, Intel Xeon).", "optB88-vdW single point of a molecule in the DFT code, with a search for lower electronic states, 2 runs (12 to 15 atoms): 33 to 40 s each on 8 vCPUs (AMD EPYC, Intel Xeon).", "HSE06-D3(BJ) single point of a molecule in the DFT code, with a search for lower electronic states, 2 runs (12 to 15 atoms): 32 to 48 s each on 8 vCPUs (AMD EPYC).", "ωB97M-V single point of a molecule in the DFT code, with a search for lower electronic states, 2 runs (12 to 15 atoms): 122 to 124 s each on 8 vCPUs (AMD EPYC, Intel Xeon).", "rev-vdW-DF2 single point, with a search for lower electronic states (174 atoms): 103 s on 16 vCPUs (AMD EPYC).", "optB88-vdW single point, with a search for lower electronic states (174 atoms): 152 s on 16 vCPUs (Intel Xeon).", "HSE06-D3(BJ) single point, with a search for lower electronic states (174 atoms): 27 s on one H200.", "ωB97M-V single point, with a search for lower electronic states (174 atoms): 46 s on one H200.", "rev-vdW-DF2 single points on 3 structures in the DFT code, with a search for lower electronic states, 2 runs (174 atoms): 247 to 251 s each on 16 vCPUs (AMD EPYC).", "optB88-vdW single points on 3 structures in the DFT code, with a search for lower electronic states, 2 runs (174 atoms): 244 to 301 s each on 16 vCPUs (AMD EPYC, Intel Xeon).", "HSE06-D3(BJ) single points on 3 structures in the DFT code, with a search for lower electronic states, 2 runs (174 atoms): 60 to 77 s each on one H200.", "ωB97M-V single points on 3 structures in the DFT code, with a search for lower electronic states, 2 runs (174 atoms): 126 to 136 s each on one H200.", "r²SCAN+rVV10 force constants by finite differences in the DFT code, 7 runs (159 to 174 atoms): 198 to 1,112 s each on 16 vCPUs (AMD EPYC, Intel Xeon).", "r²SCAN+rVV10 force constants by finite differences in the DFT code (15 atoms): 631 s on 8 vCPUs (AMD EPYC)."]}